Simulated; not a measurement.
{"formula": "Tm2O2(CN2)", "space_group": "P-3m1", "property": "band gap", "method": {"name": "HSE06, without phonons or spin–orbit coupling", "program": "our DFT code"}, "notes": ["Real 4f levels can lie within the gap, and absorb light below it.", "Coordinates of k are in the reciprocal axes of the conventional cell.", "The remaining notes are on the crystal's structure and ground state.", "Tm is calculated as trivalent, with its 4f electrons held in the core, so their moment and levels are left out. Its PAW file is pslibrary's, regenerated with an added f projector that was set by agreement with VASP."], "structure": {"cell": {"a": 3.628, "c": 8.085}, "sites": [["Tm", "2d", "1/3", "2/3", 0.3242], ["C", "1a", 0, 0, 0], ["O", "2d", "1/3", "2/3", 0.6024], ["N", "2c", 0, 0, 0.1517]], "relaxed_in": "r²SCAN", "starting_structure": "a calculated one from the Materials Project"}, "values": {"band_gap_eV": 5.27, "gap_type": "direct", "valence_top_at": "Γ", "conduction_bottom_at": "Γ", "least_direct_gap_eV": 5.27}, "ground_state": {"method": "r²SCAN", "program": "our DFT code", "energy_above_hull_meV_per_atom": 0, "band_gap_eV": 4.44, "magnetic_order_without_4f_moments": "none"}, "notes_on_the_results": {"notes": ["The valence bands are as high at a point near k = (0.05, 0, 0.1), to within 0.01 eV.", "The remaining notes are on the crystal's structure and ground state.", "An estimate puts this formula's other structure higher. It rests on a stored DFT result in VASP's r²SCAN, shifted by a fit to the scale of our DFT code's r²SCAN. Only the shift depends on a structure that a learned potential relaxed."], "on_the_method": {"known_error": "In our tests on crystals other than halides to which it gave 4 to 6 eV, HSE06 missed 14 measured band gaps by 0.4 eV on average, nearly always too narrow, and 28 edges of absorption by as much, either way."}}, "run_times": {"this_property": ["Our DFT code, HSE06 single point with band energies (7 atoms, 75 k-points, bands at 4 k-points): 23 s on 16 vCPUs (AMD EPYC)."]}}